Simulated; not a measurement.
{"formula": "CuUSn2S5", "space_group": "Cmc2_1", "property": "Bader charges", "method": {"name": "r²SCAN+rVV10, with Bader's analysis of the density", "program": "our DFT code", "known_error": "In our tests on over 100 crystals, our DFT code's and VASP's mean charges of an element differed by 0.01 e in the median, and by about 0.3 e at most, in perchlorates, where our DFT code's match a calculation with all the electrons."}, "notes": ["Sites are numbered by element in the order of the structure's list, and are given only where an element's atoms differ by 0.05 e or more.", "A Bader charge is not an oxidation state: in a salt it's usually smaller, and in an alloy it also counts how the atoms share the space.", "Our own script averages the atoms' charges, and gives any maximum of the density on a bond between two like atoms of a non-metal or metalloid to those atoms.", "The values leave out spin–orbit coupling.", "The remaining notes are on the crystal's structure and ground state.", "A partly filled 5f shell has several states in r²SCAN, and a calculation can end in one that is up to 0.1 eV per atom above the lowest, with another gap and another ranking of the magnetic orders.", "The ground state's moments on uranium are the spins alone, without the orbital moments that spin–orbit coupling brings. The real moments on uranium, and their order, may be quite different, or they may vanish.", "r²SCAN puts the filled 5f levels of uranium too high and the empty ones too low, so the real gap may be much wider than r²SCAN's.", "r²SCAN+rVV10 can choose the wrong magnetic order, or give one to a crystal that really has none."], "caution": "The crystal's structure or ground state is in some doubt; see the notes after the results.", "values": {"mean_charges_e": {"Cu": 0.53, "U": 2.11, "Sn": 1.07, "S": -0.96}, "charges_of_unlike_sites_e": {"Sn1": 1.11, "Sn2": 1.03, "S1": -0.97, "S2": -0.98, "S3": -0.92, "S4": -0.98, "S5": -0.94}, "mean_basin_volumes_Å3": {"Cu": 13.5, "U": 18.2, "Sn": 24.0, "S": 26.2}}, "structure": {"cell": {"a": 3.956, "b": 17.716, "c": 12.004}, "sites": [["Cu", "4a", 0, 0.071, 0], ["U", "4a", 0, 0.295, 0.4261], ["Sn", "4a", 0, 0.3784, 0.797], ["Sn", "4a", 0, 0.4138, 0.169], ["S", "4a", 0, 0.0088, 0.1667], ["S", "4a", 0, 0.1456, 0.4429], ["S", "4a", 0, 0.1934, 0.0671], ["S", "4a", 0, 0.2241, 0.781], ["S", "4a", 0, 0.4417, 0.4005]], "relaxed_in": "r²SCAN+rVV10", "starting_structure": "a calculated one from the Alexandria database"}, "ground_state": {"method": "r²SCAN+rVV10", "program": "our DFT code", "energy_above_hull_meV_per_atom": 64, "magnetic_order": "antiferromagnetic"}, "notes_on_the_results": {"notes": ["The remaining notes are on the crystal's structure and ground state.", "The crystal's relaxation moved far from the starting structure."]}, "run_times": {"this_property": ["Our DFT code, r²SCAN+rVV10 single point with Bader charges (36 atoms, 120 k-points, spin-polarised): 14 min on 16 vCPUs (Intel Xeon)."]}}